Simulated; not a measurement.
{"material": "amorphous In₀.₉Er₀.₁O₁.₅ on monolayer WS₂", "family": "amorphous insulators on monolayer channels", "design": {"channel": "WS2", "host": "In", "guest": "Er", "share": 0.1, "nitrogen": 0}, "what": "one periodic stack of amorphous In₀.₉Er₀.₁O₁.₅ and monolayer WS₂, with two interfaces", "formula": "Er5In45W12H8O79S24", "method": "A stack is periodic, with one perfect trigonal prismatic sheet of 12 formula units between the two faces of a film of the insulator. The film was melted and quenched alone by the learned potential PET-MAD, with every mass set to 25 u, and four hydrogens on each face, which extra anions balance (two H₂O in an oxide). Restraints kept it within 21 Å, the anions apart, and each hydrogen on an anion near its face. That potential, with D3's dispersion, laid the sheet on the film and set the stack's height. Then r²SCAN+rVV10 relaxed its atoms for up to about eight steps at Γ, and r²SCAN at one other k-point lined up the sheet and the film's middle by the potentials at their atoms. The insulator's edges are medians over 6 cells of the glass alone, which PET-MAD quenched and r²SCAN relaxed. They are from PBE0 with 1/ε∞ of exact exchange, in one snapshot of PET-MAD's zero-point and 300 K vibrations. The sheet is cut from the 2H crystal, as r²SCAN+rVV10 relaxes that. Its edges are the free sheet's in HSE06, each moved as spin–orbit coupling moves r²SCAN's. The code is our DFT code, but for the crystal, the spin–orbit shifts and the glass's ε∞, which are VASP's.", "check_against_measurements": {"summary": "This method failed its check, against 20 barriers for holes by photoemission on MoS₂ and WS₂ of one or more layers. A change of insulator was 1.31 eV off (root mean square), where 0.5 was allowed and predicting no change gives 1.28. The values were 1.0 eV off, and the worst, one each of TiO₂ and ZnO, 2.5 eV. Three changes of channel on silica were 0.95 eV off, against 0.57. Six conduction edges by internal photoemission were from 0.4 eV too low to 1.4 eV too high. These figures are from before hydrogen was tethered to the anions in the melt. The channel's gap, which the barrier for electrons subtracts, is unchecked, as are the density, the permittivity and the bonds.", "properties": {}}, "known_limit": "Where our DFT code holds a lanthanide's 4f shell in the core, it uses pslibrary's PAW files with an added f projector. That projector was set by agreement with VASP, so a repeat in VASP isn't wholly independent.", "caveats": ["The barriers rest on the dipoles of the film's faces, which the potential and the assumed amount of hydrogen set, and the standard errors leave that out. The potential feels no long-range field, and nothing keeps a film unpolarised. So a stack's barriers are for the film's middle, between faces whose own can differ by 2 eV. An insulator that is grown on a sheet may meet it quite differently, and its screening of the sheet's gap isn't included.", "A stack has a gap if r²SCAN gives it over 0.3 eV at its one k-point. The others are averaged in, and the mean is unsound if they are the majority.", "The learned potential treated Er as Y. DFT has Er with its 4f shell in the core, so the edges leave out any 4f levels.", "By our own rule, a cell is partly crystallised if its cations' strongest Bragg peak is over half a perfect crystal's. Glassy ones have 0.15 to 0.4 of it, and some lie between.", "The hybrid's gaps of these glasses can miss those of real films by about 2 eV either way. Silica's is 9.9 eV against a measured 8.9 (Afanas'ev and Stesmans, 2000).", "The quick quench leaves defects in some films, such as molecules of water, or silicon with under four anions."], "this_stack": {"electron_barrier_ev": -0.984, "hole_barrier_ev": 1.604, "r2scan_gap_at_one_k_point_ev": 1.693}, "mean_of_all_stacks": {"electron_barrier_ev": -0.679, "hole_barrier_ev": 1.299, "percent_with_a_gap": 100.0}, "partly_crystallised": false, "strongest_bragg_peak_of_the_cations": 0.424, "closest_pair_across_without_hydrogen": {"atoms": "S–O", "angstrom": 2.99}, "hydrogens_on_no_anion": 0, "oxygens_with_two_or_more_hydrogens": 1, "quench_ps": 15.6, "structure_from_learned_potential": {"lattice_angstrom": [[10.97, 0.0, 0.0], [-5.485, 9.5, 0.0], [0.0, 0.0, 26.588]], "sites_fractional": [["W", 0.187, 0.6911, 0.0499], ["S", 0.8528, 0.3584, 0.9905], ["S", 0.8535, 0.3559, 0.1082], ["W", 0.3533, 0.0236, 0.0493], ["S", 0.0202, 0.6912, 0.9915], ["S", 0.0207, 0.6918, 0.109], ["W", 0.1874, 0.1905, 0.0489], ["S", 0.8523, 0.8573, 0.992], ["S", 0.8545, 0.8596, 0.1091], ["W", 0.3539, 0.524, 0.0498], ["S", 0.0197, 0.1901, 0.9902], ["S", 0.0215, 0.1925, 0.1067], ["W", 0.52, 0.8574, 0.0501], ["S", 0.1869, 0.5245, 0.9913], ["S", 0.186, 0.5228, 0.1081], ["W", 0.5204, 0.3572, 0.0496], ["S", 0.186, 0.0227, 0.9905], ["S", 0.1869, 0.0253, 0.1082], ["W", 0.6873, 0.6911, 0.0509], ["S", 0.3546, 0.3581, 0.9906], ["S", 0.3528, 0.3566, 0.108], ["W", 0.8531, 0.0245, 0.0498], ["S", 0.522, 0.691, 0.9919], ["S", 0.5194, 0.6905, 0.109], ["W", 0.6861, 0.1905, 0.0492], ["S", 0.3537, 0.8562, 0.9908], ["S", 0.3534, 0.858, 0.1086], ["W", 0.8541, 0.5242, 0.0504], ["S", 0.5197, 0.1912, 0.9904], ["S", 0.5198, 0.1905, 0.1081], ["W", 0.0203, 0.8578, 0.05], ["S", 0.6888, 0.526, 0.9924], ["S", 0.6862, 0.5232, 0.1092], ["W", 0.0194, 0.3575, 0.0489], ["S", 0.6867, 0.0239, 0.991], ["S", 0.6876, 0.0252, 0.1085], ["O", 0.8072, 0.9241, 0.5976], ["Er", 0.4065, 0.7453, 0.8394], ["In", 0.4417, 0.3315, 0.2898], ["In", 0.0407, 0.6087, 0.6549], ["O", 0.9099, 0.1578, 0.6747], ["O", 0.6936, 0.6851, 0.3566], ["O", 0.8855, 0.7796, 0.5127], ["Er", 0.4968, 0.9839, 0.7161], ["O", 0.2129, 0.526, 0.5033], ["O", 0.5397, 0.6292, 0.8152], ["O", 0.877, 0.6222, 0.4015], ["In", 0.0638, 0.4244, 0.8269], ["In", 0.9106, 0.8024, 0.5991], ["O", 0.3116, 0.3671, 0.4356], ["In", 0.7402, 0.1001, 0.8356], ["O", 0.4852, 0.7769, 0.2873], ["O", 0.0677, 0.5921, 0.8768], ["In", 0.0914, 0.9739, 0.5167], ["O", 0.3537, 0.8283, 0.5222], ["O", 0.3954, 0.0759, 0.5655], ["O", 0.8628, 0.4912, 0.6066], ["In", 0.9211, 0.8135, 0.3659], ["O", 0.2236, 0.596, 0.7929], ["Er", 0.5855, 0.7992, 0.6087], ["In", 0.8486, 0.3663, 0.5466], ["O", 0.3964, 0.9299, 0.3652], ["O", 0.9156, 0.7912, 0.8878], ["In", 0.1445, 0.309, 0.4914], ["O", 0.016, 0.3264, 0.5631], ["O", 0.5053, 0.1154, 0.4468], ["O", 0.6301, 0.2306, 0.6907], ["O", 0.2432, 0.071, 0.4649], ["In", 0.7149, 0.6735, 0.8581], ["Er", 0.9959, 0.5008, 0.409], ["In", 0.5297, 0.0292, 0.5124], ["O", 0.8839, 0.9359, 0.4202], ["O", 0.4771, 0.185, 0.3292], ["O", 0.1807, 0.319, 0.8482], ["O", 0.3663, 0.5722, 0.8932], ["O", 0.3492, 0.41, 0.736], ["In", 0.6793, 0.3681, 0.8496], ["In", 0.2961, 0.9983, 0.3078], ["In", 0.0507, 0.0923, 0.2728], ["O", 0.5162, 0.3454, 0.6213], ["O", 0.9358, 0.6614, 0.2979], ["O", 0.4714, 0.8094, 0.7606], ["In", 0.3441, 0.7256, 0.3439], ["O", 0.6938, 0.1676, 0.5606], ["O", 0.1951, 0.2972, 0.6298], ["In", 0.8391, 0.284, 0.7164], ["O", 0.591, 0.4746, 0.8916], ["In", 0.2901, 0.651, 0.7199], ["O", 0.1752, 0.0205, 0.8576], ["O", 0.7889, 0.3354, 0.3742], ["In", 0.8587, 0.0092, 0.7374], ["O", 0.8522, 0.3191, 0.8474], ["In", 0.6014, 0.135, 0.374], ["O", 0.8827, 0.4943, 0.71], ["O", 0.6115, 0.888, 0.516], ["O", 0.4629, 0.6786, 0.6738], ["In", 0.7232, 0.4757, 0.3484], ["O", 0.248, 0.8038, 0.6836], ["O", 0.2601, 0.1432, 0.265], ["In", 0.131, 0.6699, 0.5154], ["O", 0.0851, 0.0272, 0.5947], ["O", 0.4355, 0.6948, 0.4117], ["In", 0.5139, 0.5602, 0.4015], ["O", 0.3688, 0.0493, 0.7585], ["O", 0.1051, 0.8174, 0.5615], ["In", 0.2953, 0.1896, 0.6019], ["O", 0.0943, 0.0909, 0.7378], ["O", 0.021, 0.3052, 0.4275], ["In", 0.3792, 0.0716, 0.8374], ["O", 0.1398, 0.4876, 0.6751], ["In", 0.1434, 0.3039, 0.7062], ["O", 0.1379, 0.9368, 0.3616], ["In", 0.5632, 0.1725, 0.6168], ["O", 0.1593, 0.5412, 0.3545], ["In", 0.8584, 0.6601, 0.7461], ["O", 0.3276, 0.3093, 0.5337], ["In", 0.2648, 0.929, 0.4215], ["O", 0.5097, 0.9525, 0.6318], ["O", 0.8782, 0.0221, 0.8185], ["O", 0.392, 0.4555, 0.3335], ["O", 0.3247, 0.0968, 0.6673], ["O", 0.6933, 0.6417, 0.6082], ["O", 0.6374, 0.5032, 0.7226], ["O", 0.627, 0.9001, 0.8746], ["O", 0.5922, 0.4232, 0.4152], ["O", 0.968, 0.1134, 0.2081], ["O", 0.0019, 0.296, 0.7619], ["O", 0.6275, 0.3947, 0.5165], ["O", 0.9861, 0.0937, 0.5108], ["O", 0.6492, 0.4604, 0.2775], ["Er", 0.447, 0.2771, 0.7269], ["In", 0.093, 0.1209, 0.8183], ["In", 0.4251, 0.6883, 0.4909], ["O", 0.4627, 0.2923, 0.8125], ["In", 0.7641, 0.5717, 0.471], ["In", 0.4016, 0.4264, 0.8496], ["In", 0.7848, 0.8884, 0.4896], ["O", 0.2212, 0.7944, 0.2791], ["O", 0.584, 0.1502, 0.8605], ["O", 0.9231, 0.509, 0.4902], ["In", 0.7126, 0.4909, 0.6528], ["O", 0.3059, 0.8637, 0.8591], ["In", 0.5353, 0.4918, 0.5567], ["O", 0.976, 0.7635, 0.6698], ["In", 0.221, 0.482, 0.5954], ["In", 0.1654, 0.9389, 0.714], ["O", 0.8069, 0.572, 0.8191], ["In", 0.2981, 0.8705, 0.6012], ["In", 0.9652, 0.1336, 0.5975], ["O", 0.7039, 0.0212, 0.3622], ["O", 0.6039, 0.6377, 0.4819], ["O", 0.0552, 0.805, 0.7737], ["In", 0.4349, 0.2709, 0.4666], ["In", 0.9055, 0.1167, 0.3878], ["O", 0.8849, 0.9167, 0.3042], ["In", 0.6721, 0.8412, 0.3174], ["O", 0.4315, 0.6068, 0.5682], ["O", 0.7663, 0.7935, 0.7339], ["O", 0.7089, 0.0834, 0.7549], ["In", 0.0914, 0.787, 0.8489], ["In", 0.5491, 0.6353, 0.7355], ["O", 0.1513, 0.722, 0.4395], ["O", 0.1774, 0.6448, 0.5935], ["O", 0.0555, 0.2113, 0.3327], ["In", 0.2042, 0.3818, 0.3709], ["H", 0.2752, 0.7889, 0.2514], ["H", 0.0125, 0.2104, 0.1983], ["H", 0.0334, 0.6952, 0.2864], ["H", 0.8735, 0.6355, 0.2691], ["H", 0.991, 0.5453, 0.9003], ["H", 0.9484, 0.8884, 0.8959], ["H", 0.289, 0.5274, 0.9164], ["H", 0.6221, 0.9233, 0.9094]]}, "structure_after_r2scan": {"lattice_angstrom": [[10.97, 0.0, 0.0], [-5.485, 9.5, 0.0], [0.0, 0.0, 26.588]], "sites_fractional": [["W", 0.2267, 0.7602, 0.0498], ["S", 0.8921, 0.4262, 0.9905], ["S", 0.8925, 0.4258, 0.1084], ["W", 0.3931, 0.093, 0.0496], ["S", 0.0606, 0.7602, 0.9906], ["S", 0.0598, 0.7599, 0.1087], ["W", 0.2262, 0.2594, 0.0499], ["S", 0.8929, 0.9269, 0.9908], ["S", 0.8934, 0.9269, 0.1088], ["W", 0.3928, 0.5922, 0.0501], ["S", 0.06, 0.2597, 0.9903], ["S", 0.0596, 0.2605, 0.1083], ["W", 0.5598, 0.926, 0.0498], ["S", 0.2264, 0.5933, 0.9913], ["S", 0.2256, 0.5926, 0.1088], ["W", 0.56, 0.4262, 0.05], ["S", 0.2265, 0.0933, 0.9906], ["S", 0.2262, 0.0927, 0.1088], ["W", 0.7268, 0.7597, 0.0499], ["S", 0.3934, 0.4255, 0.9912], ["S", 0.3929, 0.4256, 0.1091], ["W", 0.8932, 0.0934, 0.0497], ["S", 0.5591, 0.758, 0.991], ["S", 0.5598, 0.7594, 0.1089], ["W", 0.7255, 0.259, 0.0494], ["S", 0.3934, 0.9264, 0.9905], ["S", 0.3934, 0.9266, 0.1088], ["W", 0.8933, 0.5935, 0.0496], ["S", 0.5592, 0.2601, 0.9905], ["S", 0.5596, 0.2591, 0.1088], ["W", 0.0598, 0.9265, 0.0496], ["S", 0.7262, 0.593, 0.9911], ["S", 0.727, 0.5932, 0.109], ["W", 0.0593, 0.4261, 0.0494], ["S", 0.7263, 0.0927, 0.9904], ["S", 0.7265, 0.093, 0.1087], ["O", 0.7952, 0.9046, 0.6024], ["Er", 0.399, 0.7286, 0.8368], ["In", 0.4274, 0.3107, 0.2904], ["In", 0.0306, 0.5883, 0.6551], ["O", 0.9, 0.1415, 0.675], ["O", 0.6827, 0.6674, 0.3564], ["O", 0.8745, 0.7608, 0.5128], ["Er", 0.4898, 0.9694, 0.7162], ["O", 0.2031, 0.5065, 0.5041], ["O", 0.5306, 0.613, 0.8139], ["O", 0.8667, 0.6023, 0.4009], ["In", 0.057, 0.4092, 0.8263], ["In", 0.8999, 0.7846, 0.5997], ["O", 0.2999, 0.3464, 0.4358], ["In", 0.7311, 0.0849, 0.8356], ["O", 0.4752, 0.7604, 0.288], ["O", 0.0559, 0.575, 0.8765], ["In", 0.0799, 0.9551, 0.5167], ["O", 0.3432, 0.809, 0.5219], ["O", 0.3861, 0.0567, 0.5664], ["O", 0.8514, 0.4641, 0.6078], ["In", 0.9095, 0.7941, 0.3645], ["O", 0.2187, 0.5775, 0.7915], ["Er", 0.5746, 0.7819, 0.6084], ["In", 0.8391, 0.3463, 0.5458], ["O", 0.3854, 0.9112, 0.3656], ["O", 0.9036, 0.7749, 0.8885], ["In", 0.1334, 0.2897, 0.4917], ["O", 0.0059, 0.3066, 0.563], ["O", 0.4989, 0.099, 0.4478], ["O", 0.6193, 0.2125, 0.6914], ["O", 0.2349, 0.0506, 0.4656], ["In", 0.7055, 0.6579, 0.8574], ["Er", 0.9839, 0.4814, 0.4091], ["In", 0.5193, 0.0091, 0.5129], ["O", 0.8717, 0.9169, 0.4189], ["O", 0.4636, 0.1669, 0.3307], ["O", 0.1725, 0.302, 0.848], ["O", 0.3602, 0.5603, 0.8912], ["O", 0.3423, 0.3883, 0.7347], ["In", 0.6692, 0.3518, 0.849], ["In", 0.2843, 0.9793, 0.3084], ["In", 0.0382, 0.0784, 0.2721], ["O", 0.507, 0.3263, 0.6208], ["O", 0.9254, 0.6415, 0.2975], ["O", 0.4634, 0.7955, 0.7592], ["In", 0.3316, 0.7061, 0.344], ["O", 0.6845, 0.1484, 0.5606], ["O", 0.1843, 0.278, 0.6296], ["In", 0.8301, 0.2665, 0.7174], ["O", 0.5818, 0.4587, 0.891], ["In", 0.2849, 0.6366, 0.7186], ["O", 0.1667, 0.0022, 0.8572], ["O", 0.7801, 0.3171, 0.3742], ["In", 0.8478, 0.9903, 0.7373], ["O", 0.8435, 0.3048, 0.8451], ["In", 0.5901, 0.1173, 0.3745], ["O", 0.8767, 0.4761, 0.7113], ["O", 0.6024, 0.8683, 0.518], ["O", 0.4569, 0.6597, 0.6729], ["In", 0.7122, 0.4559, 0.348], ["O", 0.2386, 0.7878, 0.6829], ["O", 0.2466, 0.1231, 0.2657], ["In", 0.1204, 0.6503, 0.5154], ["O", 0.0739, 0.0086, 0.5946], ["O", 0.4227, 0.6743, 0.4119], ["In", 0.5028, 0.5406, 0.401], ["O", 0.3632, 0.0327, 0.7581], ["O", 0.0946, 0.7985, 0.5616], ["In", 0.2852, 0.1707, 0.6025], ["O", 0.0825, 0.0704, 0.7382], ["O", 0.009, 0.2896, 0.4286], ["In", 0.3712, 0.0533, 0.8372], ["O", 0.1336, 0.4706, 0.6751], ["In", 0.1356, 0.2855, 0.7065], ["O", 0.1261, 0.9146, 0.3621], ["In", 0.5553, 0.1544, 0.6171], ["O", 0.1458, 0.5224, 0.3549], ["In", 0.8506, 0.6416, 0.7462], ["O", 0.3176, 0.2899, 0.534], ["In", 0.2527, 0.907, 0.4219], ["O", 0.501, 0.933, 0.6324], ["O", 0.8671, 0.0038, 0.8186], ["O", 0.3799, 0.4375, 0.3335], ["O", 0.3154, 0.0822, 0.6685], ["O", 0.6842, 0.6223, 0.6075], ["O", 0.6295, 0.4825, 0.7225], ["O", 0.6125, 0.885, 0.8729], ["O", 0.5809, 0.4033, 0.4148], ["O", 0.9661, 0.1201, 0.2084], ["O", 0.9948, 0.2778, 0.7621], ["O", 0.6174, 0.3764, 0.5161], ["O", 0.9729, 0.0731, 0.5103], ["O", 0.6351, 0.438, 0.2775], ["Er", 0.4407, 0.2585, 0.7273], ["In", 0.0823, 0.1027, 0.8187], ["In", 0.4146, 0.6684, 0.4912], ["O", 0.4539, 0.275, 0.8113], ["In", 0.754, 0.5524, 0.4704], ["In", 0.3931, 0.4102, 0.8486], ["In", 0.7708, 0.8648, 0.4877], ["O", 0.2099, 0.7753, 0.2798], ["O", 0.5753, 0.1353, 0.8615], ["O", 0.9127, 0.49, 0.4897], ["In", 0.7032, 0.4722, 0.6525], ["O", 0.2976, 0.8435, 0.8569], ["In", 0.5251, 0.472, 0.5571], ["O", 0.9637, 0.741, 0.6698], ["In", 0.212, 0.4633, 0.5954], ["In", 0.1578, 0.9223, 0.7149], ["O", 0.7969, 0.556, 0.8189], ["In", 0.2875, 0.8513, 0.6014], ["In", 0.9527, 0.1138, 0.598], ["O", 0.6931, 0.0044, 0.3624], ["O", 0.5955, 0.6212, 0.4805], ["O", 0.0478, 0.7858, 0.7738], ["In", 0.4252, 0.2518, 0.4664], ["In", 0.8937, 0.1012, 0.3891], ["O", 0.8737, 0.898, 0.3021], ["In", 0.6624, 0.8249, 0.3181], ["O", 0.4232, 0.5892, 0.5684], ["O", 0.7579, 0.7744, 0.735], ["O", 0.6984, 0.0665, 0.7549], ["In", 0.0821, 0.7711, 0.8498], ["In", 0.5413, 0.6145, 0.7345], ["O", 0.1397, 0.6996, 0.4394], ["O", 0.1661, 0.6248, 0.5935], ["O", 0.0447, 0.1913, 0.3342], ["In", 0.1927, 0.3645, 0.3716], ["H", 0.2597, 0.7683, 0.251], ["H", 0.9758, 0.2122, 0.2103], ["H", 0.0243, 0.6765, 0.2869], ["H", 0.8662, 0.6194, 0.268], ["H", 0.9685, 0.5204, 0.8945], ["H", 0.9347, 0.8716, 0.8974], ["H", 0.2819, 0.5184, 0.9141], ["H", 0.5937, 0.9049, 0.9065]]}, "definitions": "The barrier for holes is the channel's valence edge less the insulator's, and that for electrons is the insulator's conduction edge less the channel's. By our own rule, the glass's valence edge passes over one filled level for every 20 anions, which in oxides usually puts it 0.2 to 0.7 eV under the highest, and with nitrogen can put it further. Its conduction edge passes over up to as many empty levels that are spread over fewer than ten atoms.", "run_times": ["r²SCAN and HSE06 on the channel in our DFT code, 2 runs (3 to 12 atoms): 22 to 28 s each on 16 vCPUs (AMD EPYC, Intel Xeon).", "melt, quench and vibrations of the glass with PET-MAD, 6 runs (115 atoms): 1,859 to 2,438 s each on 4 vCPUs (AMD EPYC).", "r²SCAN relaxation of the glass in our DFT code, 6 runs (115 atoms): 182 to 419 s each on 16 vCPUs (AMD EPYC).", "levels of the glass in our DFT code, once with HSE06 and twice with dielectric-dependent PBE0, 6 runs (115 atoms): 327 to 996 s each on 16 vCPUs (AMD EPYC, Intel Xeon).", "melt and quench of the film with PET-MAD, 16 runs (137 atoms): 881 to 2,602 s each on 4 vCPUs (AMD EPYC, Intel Xeon).", "relaxation of the sheet on the film with PET-MAD and D3, 16 runs (173 atoms): 223 to 581 s each on 4 vCPUs (AMD EPYC, Intel Xeon).", "r²SCAN+rVV10 relaxation of the stack in our DFT code, 16 runs (173 atoms): 62 to 186 s each on 16 vCPUs (AMD EPYC, Intel Xeon)."]}